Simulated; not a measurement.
{"formula": "BaBi2Ga2O7", "space_group": "C2", "property": "second-order optical susceptibility", "method": {"name": "r²SCAN perturbation theory to third order, for the electrons at low frequency with the ions held", "program": "The DFT code, with our own scripts for the figures over directions", "known_error": "In our tests on 17 crystals with gaps over 1.5 eV in r²SCAN, a main entry was typically 15% from the one measured with infrared light and at worst 3 times it, in NaNO₂, and small entries were far rougher."}, "notes": ["The response has local fields but no excitons, and keeps r²SCAN's own gap, which is about 3.5 eV on its k-mesh, though a mesh can miss the band edges.", "d is half of χ⁽²⁾, in Voigt's notation with x along a, y along b and z normal to both. Symmetry, and Kleinman's at low frequency, gives the entries that aren't listed, and all change sign in the inverted crystal.", "A powder's d is Kurtz and Perry's root mean square over orientations, which ignores phase matching. The largest d is a size, without its sign.", "Where a cation has a lone pair, as Pb, Bi and Sn can, r²SCAN can greatly overstate the polar distortion, as it did in PbTiO₃ and Sn₂P₂S₆.", "The tests that give the known error had no compound of Bi.", "The values leave out spin–orbit coupling.", "The remaining notes are on the crystal's structure and ground state.", "With spin–orbit coupling a gap in r²SCAN is usually too narrow, so it needn't be nearer the real one than the gap without."], "values": {"powder_d_pm_per_V": 3.28, "largest_d_with_pump_and_harmonic_polarised_alike_pm_per_V": 4.61, "light_polarised_for_that_d": "along b", "d_pm_per_V": {"d22": -4.61, "d16": 4.44, "d23": -1.25, "d14": -0.87}, "refractive_indices_for_light_polarised": {"at θ = 3° from z and φ = 180° from x": 1.811, "along b": 1.971, "at θ = 87° from z and φ = 0° from x": 1.98}, "miller_ratio_pm_per_V": 0.168}, "structure": {"cell": {"a": 9.858, "b": 5.453, "c": 8.574, "beta": 111.51}, "sites": [["Ba", "2a", 0, 0, 0], ["Bi", "4c", 0.2115, 0.9691, 0.6447], ["Ga", "4c", 0.0586, 0.5046, 0.719], ["O", "2b", 0, 0.6159, 0.5], ["O", "4c", 0.0827, 0.1714, 0.7436], ["O", "4c", 0.0816, 0.5966, 0.198], ["O", "4c", 0.2275, 0.6848, 0.8127]], "relaxed_in": "r²SCAN", "starting_structure": "a calculated one from the Alexandria database"}, "ground_state": {"method": "r²SCAN", "program": "dft", "energy_above_hull_meV_per_atom": 41, "magnetic_order": "none"}, "notes_on_the_results": {"notes": ["Miller's ratio is the powder's d over the cube of the mean linear susceptibility. The run bounds its own numerical error at 0.03 pm/V in an entry of d.", "The remaining notes are on the crystal's structure and ground state.", "Without spin–orbit coupling, a wide gap in r²SCAN of an oxide of Bi is typically within about 10% of the measured edge of absorption."]}, "run_times": {"this_property": ["r²SCAN DFPT Raman tensors and χ⁽²⁾ with their ground state (12 atoms, 18 k-points, 48-point k-mesh for the density and further k-points of its own for the field's response): 78 s on 16 vCPUs (Intel Xeon)."]}}